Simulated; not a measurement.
{"material": "amorphous SiO₂/largely crystalline HfO₂ with an oxide layer of 50% Ge and 50% Sr, at 3.6×10¹⁴ cations/cm²", "family": "thinner and thicker dipole layers between amorphous silica and largely crystalline hafnia", "design": {"dopant": "Sr", "codopant": "Ge", "share": 50, "cations": 4}, "added_cations_1e14_per_cm2": {"Ge": 1.81, "Sr": 1.81}, "method": "Learned potentials made this structure. NEP89 quenched the two films, and PET-MAD relaxed them, and then, with every mass set to 25 u, melted the middle of the stack at 5000 K, held it at 3200 K for 4.5 ps, cooled it to 1400 K in 9 ps and then to 100 K, and relaxed it. r²SCAN at 500 eV (PAW, Γ point, dipole correction) then relaxed it for up to 12 steps, towards 0.12 eV/Å. Atoms tagged 0 stayed where the potentials put them, and those tagged 2 moved as one body. The undoped stacks' and crystalline oxides' values were calculated beforehand in the DFT code, with the same PAW files. A threshold shift is the vacuum step of a blank, which is the same stack with a layer of HfO₂, less this stack's. The blank's layer has as many cations as this one. What HSE06 adds to the blank is taken from a blank with eight. No cell was tested for whether bonds still join the silica to the hafnia.", "check_against_measurements": "At this dose the method failed its check. With La, Al and Y, mean shifts from the blank were 0.165 V off, where predicting no shift gives 0.166, though the three came out in the measured order. From the stack with no layer, which wasn't the check's zero, they were 0.05 V off. The measured values were interpolated or scaled from other doses, and the other elements and quantities are unchecked at this one. No measured shift was compared for Ge. Measured with Sr alone, in other stacks: the most negative of five caps of unknown dose (Kirsch et al., Applied Physics Letters, 2008), whose shifts were 0.25 to 0.6 V in size (Sivasubramani et al., VLSI Symposium 2007).", "limits": "There is no silicon channel, gate metal or fixed charge, and the layer was put at the interface by hand. The potentials have no explicit long-range electrostatics. PET-MAD's energies favour large dipoles more than r²SCAN's do, so it probably exaggerates differences between layers. The slab's free faces can set its gap. The melt's height is fixed by an assumed volume for each oxide, which the added thickness mostly repeats.", "note": "This is one small glass. Its step scatters from glass to glass by 0.6 to 1.2 V, depending on the layer, so only the mean of many is a prediction. A state's shares are as the DFT code divides it among the atoms, and another division would give other shares.", "zero_of_the_shifts": "The blank only adds HfO₂ to HfO₂, which should shift nothing, yet its vacuum step lies 0.21 ± 0.05 V from that of the stack with no layer, for an unknown cause. So the zero of these shifts is unsure by about that much, and those from the blank were mostly more negative than the measured ones.", "threshold_shift_of_all_cells_V": {"mean": -0.44, "standard_error": 0.072, "cells": 128, "mean_from_the_stack_with_no_layer": -0.226}, "r2SCAN": {"vacuum_step_hafnia_less_silica_eV": -0.588, "slab_gap_eV": 4.304, "highest_filled_state_shares": {"O": 0.96, "Si": 0.0, "Hf": 0.04, "Sr": 0.0, "Ge": 0.0}, "lowest_empty_state_shares": {"O": 0.58, "Si": 0.07, "Hf": 0.19, "Sr": 0.01, "Ge": 0.15}, "threshold_shift_V": -0.809, "largest_force_left_eV_per_angstrom": 0.086, "dopants": {"Ge": {"effective_coordination_number": 3.99, "oxygen_bond_angstrom": 1.768, "share_of_its_oxygens_on_Si": 0.5, "share_of_its_oxygens_on_Hf": 0.5}, "Sr": {"effective_coordination_number": 6.32, "oxygen_bond_angstrom": 2.563, "share_of_its_oxygens_on_Si": 0.47, "share_of_its_oxygens_on_Hf": 0.73}}, "Si_O_Si_bridges": 44, "oxygens_on_one_Si": 8, "O_O_bonds": 0}, "structure_from_the_learned_potentials": {"cell_angstrom": [10.5, 10.5, 28.0], "elements": "O Si Si Si O O O Si O O O Si Si O Si O Si Si Si O Si O O Si O O O Si Si O O O O O Si O O Si O O Si O O O O Si O O Si O O O O Si O Si O O O Si Si O O Si O O O O O O O O O O O O O O O Hf O O O Hf O O O Hf O O Hf O Hf O O O O Hf O O O Hf O O Hf O O Hf Hf Hf O O O Hf O Hf O O O O O Hf Hf Hf Hf O O O Hf Hf O O Hf O O O Hf Hf Hf O Hf O O O Sr Ge O Sr O O O Ge O O", "tags": "0011110000011011100100011010011000111010011111001101010011111000110111101221211111121212122121112112222112212112212122121212211112221222112122211111111111", "positions_angstrom": [[3.377, 3.662, 6.044], [4.443, 4.417, 7.027], [7.3, 6.764, 9.154], [3.272, 0.158, 12.657], [8.232, 6.698, 13.093], [4.728, 4.468, 10.926], [4.053, 10.207, 8.492], [3.452, 9.07, 7.489], [10.32, 10.194, 5.857], [0.429, 7.787, 7.14], [9.6, 4.135, 7.355], [4.078, 7.872, 12.477], [4.893, 0.293, 9.8], [0.727, 4.237, 5.4], [3.789, 2.707, 14.492], [4.072, 0.083, 11.224], [1.336, 7.256, 11.416], [1.226, 7.245, 8.489], [0.24, 4.218, 8.474], [5.16, 2.701, 15.349], [5.361, 7.169, 6.972], [0.87, 9.965, 8.312], [9.397, 2.346, 5.366], [8.96, 6.515, 14.564], [0.74, 1.388, 10.057], [4.699, 8.564, 6.585], [9.693, 7.933, 14.885], [9.644, 3.925, 5.768], [10.428, 0.563, 8.987], [1.35, 9.665, 15.11], [9.081, 10.495, 9.71], [4.219, 6.012, 6.905], [7.773, 5.666, 7.999], [6.551, 6.678, 5.98], [1.533, 2.0, 11.275], [6.084, 9.793, 14.83], [10.224, 3.879, 9.931], [0.819, 9.331, 6.812], [3.731, 1.216, 13.787], [2.749, 7.837, 8.327], [1.814, 3.294, 6.246], [8.128, 8.121, 9.514], [1.793, 0.762, 12.295], [2.972, 7.456, 11.345], [6.454, 4.816, 12.83], [4.868, 4.884, 12.472], [6.019, 4.172, 6.635], [0.948, 5.666, 8.585], [7.867, 9.562, 10.269], [6.384, 10.151, 9.848], [9.992, 1.498, 7.734], [0.772, 8.133, 12.642], [1.41, 1.772, 5.836], [4.182, 3.263, 9.971], [2.364, 9.515, 6.361], [7.235, 5.285, 6.49], [4.42, 6.364, 13.062], [2.797, 2.79, 10.681], [0.755, 7.745, 9.983], [10.435, 4.38, 11.458], [7.716, 5.542, 12.092], [4.112, 3.984, 8.552], [5.928, 7.349, 8.5], [10.37, 1.303, 6.152], [7.252, 5.99, 10.598], [0.639, 3.063, 12.165], [1.483, 3.366, 7.844], [9.971, 5.241, 14.687], [5.558, 8.507, 12.252], [8.938, 4.484, 12.013], [5.055, 1.916, 9.728], [8.346, 4.826, 5.373], [8.69, 0.446, 15.204], [3.444, 5.202, 20.816], [10.443, 10.451, 20.813], [8.77, 1.117, 18.832], [6.942, 7.729, 20.626], [6.768, 4.04, 17.319], [1.94, 3.604, 18.156], [3.495, 7.061, 18.254], [5.23, 6.399, 19.03], [5.493, 7.678, 16.812], [8.161, 3.124, 15.175], [10.444, 3.728, 22.202], [0.881, 5.678, 11.61], [8.692, 2.434, 22.573], [0.192, 1.1, 16.883], [1.693, 1.065, 21.096], [3.575, 0.821, 16.951], [5.192, 7.687, 22.581], [3.444, 3.727, 22.199], [5.85, 9.452, 18.569], [5.195, 1.064, 21.096], [0.048, 3.542, 16.481], [1.65, 6.746, 18.996], [3.337, 9.134, 13.267], [3.442, 2.476, 20.612], [8.931, 10.435, 17.108], [5.224, 1.84, 18.979], [1.697, 4.874, 22.633], [3.443, 10.449, 20.81], [8.693, 6.32, 21.113], [1.692, 2.434, 22.567], [6.874, 0.914, 16.989], [1.454, 5.058, 16.093], [8.694, 10.131, 22.63], [10.444, 5.204, 20.82], [6.794, 7.692, 18.48], [10.442, 8.984, 22.208], [10.227, 7.416, 18.461], [3.25, 5.647, 16.912], [5.193, 2.433, 22.568], [10.436, 2.479, 20.615], [8.733, 4.521, 16.56], [5.194, 4.873, 22.631], [0.151, 2.587, 18.331], [10.434, 7.731, 20.627], [8.69, 7.688, 22.588], [10.425, 5.984, 17.124], [6.942, 2.477, 20.613], [8.931, 3.614, 18.44], [8.693, 1.067, 21.098], [7.088, 2.466, 18.455], [5.195, 6.316, 21.11], [6.945, 3.726, 22.201], [8.381, 8.592, 17.583], [3.23, 8.839, 17.347], [6.628, 1.036, 13.048], [5.139, 9.697, 16.788], [3.443, 8.982, 22.205], [6.945, 5.202, 20.818], [1.694, 10.129, 22.627], [1.77, 10.24, 16.973], [5.192, 10.129, 22.628], [1.69, 7.688, 22.58], [8.695, 4.875, 22.634], [6.958, 1.574, 14.985], [3.334, 2.217, 18.449], [6.943, 8.982, 22.208], [1.76, 1.076, 18.938], [1.693, 6.317, 21.11], [6.944, 10.449, 20.813], [3.441, 7.727, 20.625], [8.514, 6.521, 19.037], [5.459, 5.377, 15.742], [0.883, 8.116, 14.415], [0.28, 9.229, 17.816], [10.439, 2.094, 14.55], [7.811, 6.164, 15.68], [4.039, 3.837, 13.332], [7.923, 9.464, 11.903], [6.563, 9.785, 13.047], [2.424, 3.245, 15.195], [1.795, 6.742, 14.957]]}, "structure_after_r2SCAN": {"cell_angstrom": [10.5, 10.5, 28.0], "elements": "O Si Si Si O O O Si O O O Si Si O Si O Si Si Si O Si O O Si O O O Si Si O O O O O Si O O Si O O Si O O O O Si O O Si O O O O Si O Si O O O Si Si O O Si O O O O O O O O O O O O O O O Hf O O O Hf O O O Hf O O Hf O Hf O O O O Hf O O O Hf O O Hf O O Hf Hf Hf O O O Hf O Hf O O O O O Hf Hf Hf Hf O O O Hf Hf O O Hf O O O Hf Hf Hf O Hf O O O Sr Ge O Sr O O O Ge O O", "tags": "0011110000011011100100011010011000111010011111001101010011111000110111101221211111121212122121112112222112212112212122121212211112221222112122211111111111", "positions_angstrom": [[3.377, 3.662, 6.044], [4.443, 4.417, 7.027], [7.324, 6.772, 9.125], [3.377, -0.037, 12.532], [8.384, 6.609, 13.125], [4.901, 4.341, 10.874], [4.053, 10.207, 8.492], [3.452, 9.07, 7.489], [10.32, 10.194, 5.857], [0.429, 7.787, 7.14], [9.6, 4.135, 7.355], [4.14, 7.665, 12.301], [4.979, 0.242, 9.736], [0.727, 4.237, 5.4], [4.071, 2.395, 14.369], [4.155, -0.044, 11.112], [1.386, 7.129, 11.339], [1.226, 7.245, 8.489], [0.24, 4.218, 8.474], [5.433, 2.328, 15.225], [5.361, 7.169, 6.972], [0.87, 9.965, 8.312], [9.397, 2.346, 5.366], [9.178, 6.256, 14.537], [0.807, 1.346, 10.034], [4.699, 8.564, 6.585], [9.947, 7.64, 14.936], [9.644, 3.925, 5.768], [10.428, 0.563, 8.987], [1.59, 9.394, 14.935], [9.101, 10.506, 9.71], [4.219, 6.012, 6.905], [7.773, 5.666, 7.999], [6.551, 6.678, 5.98], [1.635, 1.925, 11.24], [6.294, 9.349, 14.64], [10.264, 3.797, 9.914], [0.819, 9.331, 6.812], [3.962, 0.945, 13.642], [2.749, 7.837, 8.327], [1.814, 3.294, 6.246], [8.214, 8.114, 9.307], [1.913, 0.663, 12.238], [3.017, 7.272, 11.183], [6.576, 4.799, 12.811], [5.004, 4.746, 12.418], [6.019, 4.172, 6.635], [0.948, 5.666, 8.585], [7.932, 9.482, 10.164], [6.457, 10.091, 9.763], [9.992, 1.498, 7.734], [0.859, 7.987, 12.583], [1.41, 1.772, 5.836], [4.267, 3.192, 9.926], [2.364, 9.515, 6.361], [7.235, 5.285, 6.49], [4.428, 6.182, 12.941], [2.898, 2.722, 10.665], [0.743, 7.723, 9.975], [10.488, 4.272, 11.451], [7.824, 5.531, 12.063], [4.112, 3.984, 8.552], [5.928, 7.349, 8.5], [10.37, 1.303, 6.152], [7.34, 6.062, 10.601], [0.722, 2.962, 12.134], [1.483, 3.366, 7.844], [10.172, 4.974, 14.471], [5.617, 8.272, 12.015], [8.976, 4.414, 11.933], [5.144, 1.861, 9.653], [8.346, 4.826, 5.373], [8.94, 0.011, 14.957], [3.787, 4.621, 20.533], [10.785, 9.87, 20.53], [9.085, 0.579, 18.573], [7.285, 7.149, 20.343], [7.092, 3.522, 17.101], [2.273, 3.118, 17.969], [3.819, 6.596, 18.02], [5.552, 5.832, 18.735], [5.78, 7.22, 16.558], [8.472, 2.714, 14.93], [10.786, 3.147, 21.919], [0.949, 5.559, 11.539], [9.034, 1.854, 22.29], [0.481, 0.648, 16.665], [2.036, 0.484, 20.813], [3.91, 0.364, 16.703], [5.535, 7.106, 22.298], [3.787, 3.146, 21.916], [6.135, 8.889, 18.379], [5.538, 0.483, 20.813], [0.367, 3.116, 16.216], [1.981, 6.241, 18.726], [3.433, 8.93, 13.091], [3.784, 1.895, 20.329], [9.264, 9.93, 16.848], [5.565, 1.284, 18.71], [2.04, 4.294, 22.35], [3.786, 9.868, 20.527], [9.036, 5.739, 20.83], [2.035, 1.853, 22.284], [7.175, 0.403, 16.758], [1.739, 4.68, 15.811], [9.036, 9.55, 22.347], [10.787, 4.623, 20.537], [7.119, 7.14, 18.198], [10.785, 8.403, 21.925], [10.538, 6.936, 18.225], [3.528, 5.228, 16.628], [5.536, 1.852, 22.285], [10.778, 1.899, 20.332], [9.049, 4.074, 16.372], [5.536, 4.293, 22.348], [0.498, 2.127, 18.081], [10.777, 7.15, 20.344], [9.033, 7.107, 22.305], [10.745, 5.498, 16.915], [7.285, 1.897, 20.33], [9.262, 3.094, 18.201], [9.035, 0.487, 20.815], [7.428, 1.934, 18.217], [5.538, 5.735, 20.826], [7.287, 3.146, 21.918], [8.71, 8.13, 17.454], [3.521, 8.375, 17.124], [6.736, 0.71, 12.915], [5.43, 9.236, 16.617], [3.786, 8.402, 21.922], [7.288, 4.622, 20.535], [2.037, 9.549, 22.344], [2.098, 9.808, 16.827], [5.535, 9.549, 22.345], [2.033, 7.107, 22.297], [9.038, 4.295, 22.351], [7.244, 1.192, 14.821], [3.695, 1.753, 18.199], [7.286, 8.401, 21.924], [2.114, 0.573, 18.656], [2.036, 5.736, 20.827], [7.287, 9.869, 20.53], [3.784, 7.147, 20.342], [8.841, 5.957, 18.745], [5.782, 4.922, 15.581], [1.095, 7.833, 14.325], [0.605, 8.736, 17.555], [10.763, 1.546, 14.366], [8.099, 5.812, 15.688], [4.325, 3.612, 13.294], [8.02, 9.182, 11.757], [6.672, 9.454, 12.895], [2.675, 2.871, 15.022], [2.028, 6.439, 14.75]]}, "run_times": ["melt and quench of 2 cells with the learned potential PET-MAD, 64 runs (154 atoms): 1,842 to 5,367 s each on 4 vCPUs (AMD EPYC, Intel Xeon).", "r²SCAN relaxation, 128 runs (154 atoms): 109 to 813 s each on 16 vCPUs (AMD EPYC, Intel Xeon).", "HSE06 single point, 4 runs (154 atoms): 447 to 645 s each on 16 vCPUs (AMD EPYC)."]}